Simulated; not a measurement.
{"formula": "CdCr2O4", "space_group": "Fd-3m", "property": "the electronic and static permittivities, Born charges and optical vibrations at Γ", "method": {"name": "the dielectric response, starting from the crystal as relaxed in LDA", "program": "our DFT code", "run_in": "LDA", "as_run": ["Our DFT code calculated the response to a field and the vibrations at Γ by perturbation theory in LDA, for the relaxed crystal, in its magnetic order and averaged over that order's domains."], "by_quantity": ["birefringence: LDA, of the electrons alone, at long wavelengths; in size", "refractive index: LDA, of the electrons alone, at long wavelengths"], "in_general": "Perturbation theory gives the electronic permittivity and, except in most magnets, the Born charges. Where it can't take the ground state's functional, another stands in. Harmonic vibrations give the ions' part. Against measurements, r²SCAN's electronic permittivity was typically 5% off (HSE06's 2%), at worst 31% high or 66% low, and the top frequency 3%. Across 120 crystals, r²SCAN's static permittivity was typically 4% off below 20, and 21% above. Our DFT code gives the electrons' response and force constants. A repeat uses VASP. Our own scripts take slopes where runs give only forces or Berry phases, impose symmetry and sum rules, find the modes, and apply Gonze and Lee's formulas.", "caveats": ["In our tests r²SCAN's ε∞ was 7% above measurement in GaAs, but 29% in Cu₂O, whose band edge has d states."]}, "notes": ["Our DFT code calculated the response to a field and the vibrations at Γ by perturbation theory in LDA, for the relaxed crystal, in its magnetic order and averaged over that order's domains."], "caution": "Some of these results are doubtful; see the notes after them.", "structure": {"origin_choice": 2, "cell": {"a": 8.455}, "sites": [["Cd", "8a", 0.125, 0.125, 0.125], ["Cr", "16d", 0.5, 0.5, 0.5], ["O", "32e", 0.2686, 0.2686, 0.2686]], "relaxed_in": "LDA", "starting_structure": "a measured one from the Crystallography Open Database"}, "values": {"electronic_permittivity": 7.02, "static_permittivity": 12.2, "refractive_index": 2.65, "birefringence": 0, "lowest_optical_vibration_at_Γ_in_cm⁻¹": 131, "highest_vibration_at_Γ_without_the_longitudinal_shift_in_cm⁻¹": 682, "highest_vibration_at_Γ_with_the_longitudinal_shift_in_cm⁻¹": 682}, "notes_on_the_results": {"notes": ["Electronic permittivity ε∞, with the ions held: 7.02. Well below the gap and above the vibrations, the mean gives a refractive index of 2.650. In LDA, whose gaps are usually too narrow, the least direct gap is only 1.18 eV, so the index and the figures that follow from it may be too large. In our tests r²SCAN's ε∞ was 7% above measurement in GaAs, but 29% in Cu₂O, whose band edge has d states.", "Born charges in e, as means over directions: Cd +2.33, Cr +3.01 (principal values +2.21, +2.21 and +4.62), O −2.09.", "Static permittivity, with the ions free and the cell held: 12.2. Of the 5.19 that the ions add to the mean, 3.72 comes from the vibration at 473 cm⁻¹ (kinetic energy 64% O and 36% Cr) and 0.87 from that at 134 cm⁻¹ (47% Cd, 34% Cr and 19% O). The polar vibrations' mean frequency, weighted by what each adds and taken over inverse squares, is 276 cm⁻¹.", "Optical vibrations at Γ, without the longitudinal shift, in cm⁻¹: 131 (×3), 134* (×3), 190 (×3), 273 (×2), 332* (×3), 412 (×3), 414, 426 (×3), 445 (×2), 446 (×2), 473* (×3), 487 (×3), 589 (×3), 602* (×3), 658, 682. Those marked * are infrared-active. The lowest one's kinetic energy is 96% Cd, and the highest one's 100% O. With the field that a long polar wave brings, the polar vibrations reach 643 cm⁻¹ at most, so the highest frequency is still the 682 of one that isn't polar."], "on_the_method": {"caveats": ["In LDA, whose gaps are usually too narrow, the least direct gap is only 1.18 eV, so the index and the figures that follow from it may be too large."]}}, "run_times": {"this_calculation": ["Our DFT code, LDA DFPT Γ-point phonons, permittivity and Born charges with their ground state (28 atoms, 72 k-points, 96-point k-mesh for the field's response in a reduced basis, spin-polarised): 21 min on 16 vCPUs (AMD EPYC)."]}}